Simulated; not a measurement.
{"formula": "Ba4SiTeI2", "space_group": "P2/m", "property": "electric field gradients and quadrupole couplings", "method": {"name": "r²SCAN+rVV10", "program": "dft", "known_error": "In our tests on 74 crystals, 83 quadrupole couplings of various elements lay typically 10% from the measured ones, and within 25% four times in five, though small ones can be far off."}, "notes": ["The gradients are for atoms at rest. Vzz is the tensor's principal value of largest size. A coupling is the size of eQVzz/h, for the isotope's tabulated quadrupole moment Q (Stone, IAEA, INDC(NDS)-0833, 2021). A site's number counts its element's sites in the structure's order.", "Spin–orbit coupling is left out, which can move the gradients at and beside Te and I. In our tests it moved some heavy elements' by next to nothing, and Bi's in Bi₂Se₃ by over half."], "caution": "Some of these results are doubtful; see the notes after them.", "structure": {"cell": {"a": 8.626, "b": 4.939, "c": 8.676, "beta": 109.12}, "sites": [["Ba", "2m", 0.2404, 0, 0.7846], ["Ba", "2n", 0.2227, 0.5, 0.2137], ["Si", "1a", 0, 0, 0], ["Te", "1e", 0.5, 0.5, 0], ["I", "1f", 0, 0.5, 0.5], ["I", "1g", 0.5, 0, 0.5]], "relaxed_in": "r²SCAN+rVV10", "starting_structure": "a calculated one from the Alexandria database"}, "values": {"sites": {"Ba1": {"Vzz_1e21_V_per_m2": -5.6, "asymmetry": 0.22, "isotope": "137Ba", "quadrupole_coupling_size_MHz": 31.9, "highest_NQR_line_MHz": 16.1}, "Ba2": {"Vzz_1e21_V_per_m2": 5.45, "asymmetry": 0.99, "isotope": "137Ba", "quadrupole_coupling_size_MHz": 31.1, "highest_NQR_line_MHz": 17.9}, "Si": {"Vzz_1e21_V_per_m2": 1.04, "asymmetry": 0.05}, "Te": {"Vzz_1e21_V_per_m2": 3.93, "asymmetry": 0.79}, "I1": {"Vzz_1e21_V_per_m2": -3.84, "asymmetry": 0.08, "Vzz_axis": "towards a neighbouring Ba", "isotope": "127I", "quadrupole_coupling_size_MHz": 63.8, "highest_NQR_line_MHz": 19.1}, "I2": {"Vzz_1e21_V_per_m2": -4.05, "asymmetry": 0.79, "Vzz_axis": "at 43° to its shortest bond (to Ba)", "isotope": "127I", "quadrupole_coupling_size_MHz": 67.4, "highest_NQR_line_MHz": 18.4}}}, "ground_state": {"method": "r²SCAN+rVV10", "program": "dft", "energy_above_hull_meV_per_atom": 15, "magnetic_order": "none"}, "notes_on_the_results": {"notes": ["By Löwdin's projections, I1's p orbital along the axis of Vzz holds 1.77 electrons, and the two across it 1.77 each on average; I2's p orbital along the axis of Vzz holds 1.79 electrons, and the two across it 1.80 each on average. These counts move charge from anions to cations, so they compare only between sites with like neighbours, and to about 0.03 electron. In our tests an imbalance of under 0.2 electron followed the gradient poorly.", "At Ba1, Ba2, Si and Te, a coarser mesh of k-points may change the gradient by up to a quarter, or by 0.04 × 10²¹ V/m² where it is small.", "Where the asymmetry is near 1, Vzz's sign and axis say little.", "The remaining notes are on the crystal's structure and ground state.", "The ground state's bands, in r²SCAN+rVV10, touch or overlap only slightly, and that functional can close a real gap."]}, "run_times": {"this_property": ["r²SCAN+rVV10 single point with electric field gradients, 2 runs (8 atoms): 26 s (560 k-points) and 28 s (1,152 k-points) on 16 vCPUs.", "r²SCAN+rVV10 single point (8 atoms, 250 k-points): 9 s on 16 vCPUs (AMD EPYC).", "Together these used 17 vCPU-minutes."]}}